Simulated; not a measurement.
{"material": "amorphous InGaZnO₄", "defect": "Se in place of Ga", "method": "These results are calculated by density functional theory, in the hybrid HSE06 unless a key names another functional. The film is modelled by 6 periodic cells, with no surface, which were chosen from 8 for a low energy and a wide gap. First the learned potential PET-MAD-S 1.6 quenched them from the melt at about 60 K/ps, with springs to keep hot anions from pairing. r²SCAN then aged each by keeping whichever of over 100 local disturbances lowered it, and r²SCAN+rVV10 relaxed it to zero stress. Plain r²SCAN then relaxed its atoms once more. Each site is a random Ga atom of a cell. The film only relaxes about the defect, and isn't melted or annealed with it, so an impurity that was there during growth may be bonded otherwise. Our plane-wave PAW DFT code relaxed each charge at fixed volume and spin, first in r²SCAN (500 eV) from distorted starts and from the neighbouring charges' structures, and then in HSE06 (450 eV) from the best of those, and at some sites also from the bond that two holes make in the cell with nothing added, at the k-point (¼, ¼, ¼), with Γ too for the band edges. Spin–orbit coupling and zero-point motion are left out. Charged cells have Kumagai and Oba's correction, and vertical levels that of Gake et al., both in our own code, with the film's dielectric constants from perturbation theory in r²SCAN, at Γ in one to three of its cells. A carrier that is trapped away from the defect gets a point charge of its own, even in a neutral cell. Where such a neutral has one pair and no spin, the defect's point charge is shifted by the dipole of the ions' moves. With a distant carrier the correction is rough, and can be off by more than the error stated below.", "known_error": "In our tests, mostly on vacancies, H and main-group guests in oxides and nitrides, a site's thermodynamic level in HSE06 moved by 0.05 eV in VASP at the same structures (root mean square), by 0.2 in a cell four times as large, and by 0.2 with 60% more starts, which moved a mean of six sites by 0.1. Most hardly moved, and a few by 1 eV or more. Those starts moved HSE06's vertical levels by 0.4 eV, and formation energies in both HSE06 and r²SCAN by 0.2, apart from two sites in Si₃N₄. Where we compared them, HSE06's gaps of such cells lay from about 1.5 eV under measured ones (SiO₂ and AlN) to about 1 over (Nb₂O₅), so whether a level near an edge is in a real film's gap isn't settled.", "check_against_measurements": "In HSE06, eleven vertical levels in amorphous oxides were 0.9 eV from measured absorption, photoemission and detrapping energies (root mean square), which misses our bar of 0.6, though an absorption also has the attraction that these leave out. The error in a change was 1.2 eV, against 2.1 for predicting none. HSE06's thermodynamic levels in two silicate glasses failed against redox potentials in melts: under 80% of pairs were in order, and changes were worse than predicting none. A melt compensates each charge and these cells don't, and the errors follow the defect's charge, by about 1 eV for each unit.", "definitions": "A level is the Fermi level at which two relaxed charges are equal in energy, whatever barrier lies between them. A vertical level keeps the atoms of its first charge, and has no attraction between electron and hole. Each method's edges are its own highest filled and lowest empty levels of the same cell with nothing added. They can be tail states, and they and the film's own traps can lie on the miscoordinated atoms that a fast quench leaves. U is the level at which a charge gains an electron less that at which it loses one. It is given only at sites where every carrier is on or beside the defect, and the spin on the Se changes in both steps with no bond between anions made or broken, so its mean needn't be the difference of the mean levels. A carrier counts as spread if under about half of it lies in a sphere of 15 atoms' volume. So small a cell can't hold a shallow, hydrogen-like state. A state with no unpaired electron is spin-restricted. Each method has its own state of each charge, which is the lowest that it found before any correction, except that one with a spread carrier has to be 0.7 eV lower to count, and one with a carrier trapped elsewhere 0.5 eV. Charges that weren't tried can be lower, as the film itself can trap further carriers. A bond is any contact within 0.45 Å of the covalent radii's sum that no third atom bridges at over 80°. But two cations, or two anions, that have two N or O neighbours in common count as bonded only if they share a filled orbital near the gap. Formation energies have the Fermi level at the method's own valence edge, and exchange atoms with trigonal Se and α-Ga. They leave out what the glass itself gained, where undoing the defect shows a gain. If the Se held all the change, its formal valence would be the charge plus 3.", "charges_tried": ["+3", "+2", "+1", "0"], "sites": 6, "levels": [{"charges": "+3/+2", "above_valence_edge_in_hse06_ev": {"mean": 1.45, "standard_deviation": 0.41, "sites": 6}, "below_conduction_edge_in_hse06_ev": {"mean": 1.24, "standard_deviation": 0.35, "sites": 6}, "above_valence_edge_by_site_in_hse06_ev": [1.73, 1.27, 1.91, 1.23, 0.81, 1.72], "above_valence_edge_where_all_carriers_are_on_or_beside_the_defect_in_hse06_ev": {"mean": 1.57, "standard_deviation": 0.3, "sites": 5}, "above_valence_edge_in_r2scan_ev": {"mean": 0.34, "standard_deviation": 0.4, "sites": 6}, "notes_on_hse06": ["At 1 of the 6 sites a carrier lies mainly on the film's atoms beyond the defect's first neighbours at charge +3 and +2, in a trap that the film has anyway or that the defect made."]}, {"charges": "+2/+1", "above_valence_edge_in_hse06_ev": {"mean": 0.62, "standard_deviation": 0.27, "sites": 6}, "below_conduction_edge_in_hse06_ev": {"mean": 2.07, "standard_deviation": 0.24, "sites": 6}, "above_valence_edge_by_site_in_hse06_ev": [0.93, 0.59, 0.17, 0.71, 0.51, 0.84], "above_valence_edge_where_all_carriers_are_on_or_beside_the_defect_in_hse06_ev": {"mean": 0.65, "standard_deviation": 0.3, "sites": 5}, "above_valence_edge_in_r2scan_ev": {"mean": -0.13, "standard_deviation": 0.2, "sites": 6}, "notes_on_hse06": ["At 1 of the 6 sites a carrier lies mainly on the film's atoms beyond the defect's first neighbours at charge +2, in a trap that the film has anyway or that the defect made."]}, {"charges": "+1/0", "above_valence_edge_in_hse06_ev": {"mean": 3.38, "standard_deviation": 0.41, "sites": 6}, "below_conduction_edge_in_hse06_ev": {"mean": -0.69, "standard_deviation": 0.39, "sites": 6}, "above_valence_edge_by_site_in_hse06_ev": [3.59, 3.64, 3.31, 2.92, 2.92, 3.92], "above_valence_edge_in_r2scan_ev": {"mean": 2.34, "standard_deviation": 0.34, "sites": 6}, "notes_on_hse06": ["At all 6 sites it lies above the conduction edge, so charge 0 is at best metastable."]}, {"charges": "+3/+1", "above_valence_edge_in_hse06_ev": {"mean": 1.03, "standard_deviation": 0.24, "sites": 6}, "below_conduction_edge_in_hse06_ev": {"mean": 1.66, "standard_deviation": 0.16, "sites": 6}, "above_valence_edge_by_site_in_hse06_ev": [1.33, 0.93, 1.04, 0.97, 0.66, 1.28], "above_valence_edge_where_all_carriers_are_on_or_beside_the_defect_in_hse06_ev": {"mean": 1.11, "standard_deviation": 0.18, "sites": 5}, "above_valence_edge_in_r2scan_ev": {"mean": 0.1, "standard_deviation": 0.22, "sites": 6}, "notes_on_hse06": ["At 1 of the 6 sites a carrier lies mainly on the film's atoms beyond the defect's first neighbours at charge +3, in a trap that the film has anyway or that the defect made."]}], "vertical_levels": [{"from_charge": "+2", "to_charge": "+3", "above_valence_edge_in_hse06_ev": {"mean": -0.34, "standard_deviation": 0.29, "sites": 4}, "below_conduction_edge_in_hse06_ev": {"mean": 3.08, "standard_deviation": 0.23, "sites": 4}, "above_valence_edge_by_site_in_hse06_ev": [0.02, -0.67, null, -0.31, null, -0.42], "notes_on_hse06": ["At 3 of the 6 sites it lies within the valence band.", "At 2 of the 6 sites there is no value, as a carrier lay away from the defect, the orbital nearest the gap wasn't the defect's, the changed state wasn't found on it, or a calculation failed. Any mean leaves such sites out."]}, {"from_charge": "+2", "to_charge": "+1", "above_valence_edge_in_hse06_ev": {"mean": 2.1, "standard_deviation": 0.19, "sites": 5}, "below_conduction_edge_in_hse06_ev": {"mean": 0.63, "standard_deviation": 0.16, "sites": 5}, "above_valence_edge_by_site_in_hse06_ev": [2.3, 2.07, 1.83, 2.25, null, 2.05], "notes_on_hse06": ["At 1 of the 6 sites there is no value, as a carrier lay away from the defect, the orbital nearest the gap wasn't the defect's, the changed state wasn't found on it, or a calculation failed. Any mean leaves such sites out."]}, {"from_charge": "+1", "to_charge": "+2", "above_valence_edge_in_hse06_ev": {"mean": -0.32, "standard_deviation": 0.19, "sites": 4}, "below_conduction_edge_in_hse06_ev": {"mean": 3.06, "standard_deviation": 0.13, "sites": 4}, "above_valence_edge_by_site_in_hse06_ev": [-0.2, -0.55, null, -0.39, null, -0.15], "notes_on_hse06": ["At 4 of the 6 sites it lies within the valence band.", "At 2 of the 6 sites there is no value, as a carrier lay away from the defect, the orbital nearest the gap wasn't the defect's, the changed state wasn't found on it, or a calculation failed. Any mean leaves such sites out."]}, {"from_charge": "0", "to_charge": "+1", "above_valence_edge_in_hse06_ev": {"mean": 0.93, "standard_deviation": 0.2, "sites": 6}, "below_conduction_edge_in_hse06_ev": {"mean": 1.76, "standard_deviation": 0.22, "sites": 6}, "above_valence_edge_by_site_in_hse06_ev": [1.22, 1.12, 0.72, 0.94, 0.83, 0.77]}], "u_by_charge_in_hse06_ev": {"+2": {"mean": -0.93, "standard_deviation": 0.48, "sites": 5}, "+1": {"mean": 2.83, "standard_deviation": 0.4, "sites": 5}}, "states_in_hse06": [{"charge": "+3", "sites_by_where_its_carriers_lie": {"on or beside the defect": 5, "some trapped elsewhere in the film": 1}, "sites_where_it_is_the_lowest_of_the_charges_tried_somewhere_in_the_gap": 6, "sites_by_unpaired_electrons": {"0": 6}, "sites_with_a_new_bond_between_anions": {"O–O": 1}, "the_guests_spin_and_bonds_are_of": "the 5 of these sites with no carrier elsewhere", "bonds_of_the_added_Se": {"O": {"mean_number": 5.4, "mean_length_angstrom": 1.77}}, "formation_energy_in_r2scan_ev": null}, {"charge": "+2", "sites_by_where_its_carriers_lie": {"on or beside the defect": 5, "some trapped elsewhere in the film": 1}, "sites_where_it_is_the_lowest_of_the_charges_tried_somewhere_in_the_gap": 0, "sites_by_unpaired_electrons": {"1": 6}, "sites_by_element_with_most_spin": {"O": 4, "Se": 2}, "the_guests_spin_and_bonds_are_of": "the 5 of these sites with no carrier elsewhere", "spin_on_the_added_Se_where_the_state_has_unpaired_electrons": {"mean": 0.23, "standard_deviation": 0.03, "sites": 5}, "bonds_of_the_added_Se": {"O": {"mean_number": 4.8, "mean_length_angstrom": 1.85}}, "formation_energy_in_r2scan_ev": null}, {"charge": "+1", "sites_by_where_its_carriers_lie": {"on or beside the defect": 6}, "sites_where_it_is_the_lowest_of_the_charges_tried_somewhere_in_the_gap": 6, "sites_by_unpaired_electrons": {"0": 6}, "bonds_of_the_added_Se": {"O": {"mean_number": 3.8, "mean_length_angstrom": 1.86}}, "formation_energy_in_r2scan_ev": null}, {"charge": "0", "sites_by_where_its_carriers_lie": {"on or beside the defect": 6}, "sites_where_it_is_the_lowest_of_the_charges_tried_somewhere_in_the_gap": 0, "sites_by_unpaired_electrons": {"1": 6}, "sites_by_element_with_most_spin": {"Se": 6}, "spin_on_the_added_Se_where_the_state_has_unpaired_electrons": {"mean": 0.56, "standard_deviation": 0.03, "sites": 6}, "bonds_of_the_added_Se": {"O": {"mean_number": 2.8, "mean_length_angstrom": 1.89}, "In": {"mean_number": 0.2, "mean_length_angstrom": 3.05}}, "formation_energy_in_r2scan_ev": null}], "film": {"cells": 6, "atoms_in_a_cell": {"Ga": 15, "In": 15, "O": 60, "Zn": 15}, "atoms_of_all_its_cells_by_number_of_bonds_in_r2scan": {"Ga": {"4": 48, "5": 37, "6": 5}, "In": {"5": 43, "6": 47}, "O": {"2": 1, "3": 147, "4": 210, "5": 2}, "Zn": {"3": 1, "4": 60, "5": 28, "6": 1}}, "density_in_r2scan_rvv10_g_per_cm3": 6.09, "static_dielectric_constant_in_r2scan": 12.78, "electronic_dielectric_constant_in_r2scan": 4.14, "gap_in_hse06_ev": 2.69, "gap_in_r2scan_ev": 1.5, "cells_found_to_trap_one_hole_stably_with_nothing_added_in_hse06": "6 of 6", "level_of_that_hole_above_valence_edge_in_hse06_ev": {"mean": 0.62, "standard_deviation": 0.11, "sites": 6}, "cells_found_to_trap_one_electron_stably_with_nothing_added_in_hse06": "0 of 6"}, "run_times": ["a batch of r²SCAN relaxations in our DFT code, 154 runs (105 atoms): 16 to 1,453 s each on 16 vCPUs (AMD EPYC, Intel Xeon).", "a batch of r²SCAN single points in our DFT code, 6 runs (105 atoms): 10 to 14 s each on 16 vCPUs (AMD EPYC).", "a batch of HSE06 relaxations in our DFT code, 43 runs (105 atoms): 81 to 1,020 s each on 16 vCPUs (AMD EPYC).", "a batch of HSE06 single points in our DFT code, 12 runs (105 atoms): 35 to 741 s each on 16 vCPUs (AMD EPYC).", "a further HSE06 relaxation in our DFT code, 2 runs (105 atoms): 238 to 554 s each on 16 vCPUs (Intel Xeon).", "a further r²SCAN relaxation in our DFT code (105 atoms): 53 s on 16 vCPUs (Intel Xeon)."]}